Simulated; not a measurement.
{"formula": "C2H4N8O2Zn", "space_group": "C2/c", "property": "lattice thermal conductivity", "of": {"temperature_K": 600}, "method": {"name": "the phonons' Boltzmann equation with three-phonon, four-phonon and isotope scattering, and wave-like tunnelling between branches, on forces from r²SCAN+rVV10", "program": "The DFT code, phono3py 4.13 and FourPhonon 1.3, with our own scripts for the force constants", "known_error": "In our tests near 300 K, some in PBEsol, crystals that were too anharmonic for this method or had imaginary modes came out at 0.3 to 4 times the measured value."}, "notes": ["An element's sites are numbered in the order in which the structure lists them.", "Wavevectors q are in the reciprocal axes of the conventional cell. After ≡ comes the shortest equivalent one.", "The remaining notes are on the crystal's structure and ground state.", "The gap in r²SCAN+rVV10 is typically 20 to 30% too narrow, by our tests."], "caution": "Some of these results are doubtful; see the notes after them.", "values": {"conductivity_W_per_m_K": null}, "structure": {"cell": {"a": 10.687, "b": 10.424, "c": 7.486, "beta": 127.69}, "sites": [["Zn", "4e", 0, 0.2138, 0.25], ["C", "8f", 0.0835, 0.4943, 0.3418], ["O", "8f", 0.005, 0.2211, 0.5284], ["N", "8f", 0.1638, 0.3842, 0.4025], ["N", "8f", 0.1755, 0.4093, 0.9759], ["N", "8f", 0.1834, 0.038, 0.8757], ["N", "8f", 0.1906, 0.0848, 0.42], ["H", "8f", 0.0458, 0.1504, 0.6367], ["H", "8f", 0.0771, 0.2686, 0.9779]], "relaxed_in": "r²SCAN+rVV10", "starting_structure": "a measured one from the Crystallography Open Database"}, "ground_state": {"method": "r²SCAN+rVV10", "program": "dft", "energy_above_hull_meV_per_atom": 230, "magnetic_order": "none"}, "notes_on_the_results": {"notes": ["The conductivity isn't settled, since the calculation gives its phonons a mean width of 40.1% of their frequencies, counting none as over 100%, which is too wide for the method, whose limit is 8%. That width may be the method's error, since the crystal has stiff bonds, with phonons up to 3491 cm⁻¹, and where such bonds swing, as in a molecular ion, this method can overstate four-phonon scattering. Without four-phonon scattering, whose calculated rates are unsure once they are so high, the mean width would be 7.3%. The fitted force constants give no imaginary phonon.", "Much of the heat would pass by tunnelling between modes, which this method overestimates in a crystal of weakly bound layers, chains or molecules. The solution itself came to 1.57 W/(m K), as a mean over directions. That and the figures below may be far off, and count as no values. In our tests, crystals that were too anharmonic mostly came out at 0.4 to 0.9 times their measured conductivities, but CuI at 4 times. The force constants were fitted to the forces in 70 randomly displaced supercells, with Born charges found by perturbation theory with r²SCAN.", "By direction, the solution came to 1.48 W/(m K) along a, 1.84 along b and 0.92 along c, and its principal values are 0.91, 1.84 and 1.95. The lowest lies 5° from c. The lowest isn't settled, since much of it is tunnelling between modes, which this method overestimates across weakly bound layers or chains. The middle principal value, 1.84, may be too high, since 96% of it is tunnelling between modes, which this method overestimates across weakly bound chains or molecules.", "The heat capacity is 3.01 MJ/(m³ K). In displacements as large as classical thermal motion's, the cubic forces are 15% of the harmonic ones. The strongest bonds set that figure, which says little of a loosely held atom. Over all the modes, most of which carry little heat, the phonons' widths are on average 40.1% of their frequencies, and would be 7.3% without four-phonon scattering. Four-phonon collisions make 65% of the scattering of those that carry the heat.", "Half of the heat is carried by phonons below 39 cm⁻¹, and nine tenths below 190, in a spectrum that reaches 3491 and whose widest gap runs from 1642 to 3331. Half is carried by free paths of over 1.4 nm, in modes that hold 0.40% of the heat capacity. Half is carried by phonons that are faster than 2.3 km/s, and half by those that live longer than 0.51 ps. These medians follow whichever modes still carry the heat, so more scattering can raise them.", "By frequency, in steps of 50 cm⁻¹ from zero, the shares of the heat are 60, 17, 8, 5, 4 and 1%, with 4% above 300. By branch, counted from the lowest at each wavevector, the first 6 carry 29, 27, 16, 2, 2 and 2%, and the other 96 together 23%.", "These are the 8 modes with the largest shares of the heat on this mesh of 250 wavevectors, each with its number of equivalent wavevectors, its frequency, speed and lifetime, and their joint share: branch 1 at q = (1/5, 0, 0), ×2, 16 cm⁻¹, 2.3 km/s, 6.7 ps, 6.7%; branch 1 at q = (1/5, 1/5, 0), ×4, 19 cm⁻¹, 2.1 km/s, 3.9 ps, 5.1%; branch 3 at q = (1/5, 0, −1/5), ×2, 31 cm⁻¹, 3.3 km/s, 1.8 ps, 4.3%; branch 2 at q = (1/5, 0, −1/5), ×2, 18 cm⁻¹, 2.5 km/s, 2.9 ps, 3.8%; branch 3 at q = (1/5, 1/5, −1/5), ×4, 42 cm⁻¹, 3.6 km/s, 0.64 ps, 2.7%; branch 2 at q = (1/5, 1/5, −1/5), ×4, 27 cm⁻¹, 3.1 km/s, 0.83 ps, 2.7%; branch 2 at q = (0, 1/5, 0), ×2, 21 cm⁻¹, 3.3 km/s, 1.5 ps, 2.2%; branch 2 at q = (1/5, 0, 0), ×2, 26 cm⁻¹, 3.2 km/s, 1.1 ps, 2.0%. The modes nearest Γ also stand for the longer waves that the mesh misses, so their shares, and those of the lowest frequencies, depend on the mesh. The four-phonon rates are sampled at random, so the lifetime and share of a mode that is scattered mostly that way can be far off.", "It would be 19% higher without four-phonon scattering, the same with one isotope of each element, and the same by relaxation times, which treat every collision as resisting the flow. Tunnelling between modes gives 94% of it, or 1.5 W/(m K), which is left out of the shares of the heat above. In grains of 100 nm, whose walls scatter every phonon, it is 1.56 W/(m K), or 99% as much. That includes 1.5 W/(m K) of tunnelling, which was calculated again with the walls' scattering added to the modes' widths. Of the heat in those grains, tunnelling aside, half is carried below 41 cm⁻¹ and nine tenths below 195, and the lowest three branches carry 70%. Tunnelling isn't calculated again for the mean values without four-phonon scattering and with one isotope of each element, but is held at 1.5 W/(m K).", "By the fitted force constants, the lowest optical mode at Γ is 69 cm⁻¹, with 59% of its kinetic energy on N (20% on N3 and 19% on N2) and 22% on O; and the lowest mode of the waves that double the cell, at the zone-boundary point q = (1, 0, 0) ≡ (0, 1, 0), is 34 cm⁻¹, moving the atoms mostly along c, with 40% of its kinetic energy on Zn, 40% on N (15% on N2 and 14% on N1) and 18% on O. Under 40 cm⁻¹ the fit can be off by tens of cm⁻¹, and can hide a weak instability. A mode can be low because its atoms are heavy, so these shares needn't show which atom is held most loosely.", "At 600 K its phonons are strongly damped. Heat then also shifts their frequencies, which is left out, and can change the value by a third or more. The widths and the four-phonon share may be too high, and the conductivity too low, since the crystal has stiff bonds, with phonons up to 3491 cm⁻¹, and where such bonds swing, as in a molecular ion, this method can overstate four-phonon scattering. Hydrogen's zero-point motion is large, and its effect on the force constants is left out. In our test, r²SCAN gave LiH 1.5 times its measured conductivity, and NaH 3 times a pressed pellet's.", "A separate calculation of its harmonic spectrum, by frozen waves, found no imaginary mode at its own wavevectors."]}, "run_times": {"this_property": ["Drawing of randomly displaced supercells: 4 s on 4 vCPUs (AMD EPYC).", "r²SCAN+rVV10 single point, 74 runs: from 4 s (102 atoms, 4 k-points) to 26 s (136 atoms, 4 k-points) on 16 vCPUs, summing to 12 min.", "r²SCAN DFPT permittivity and Born charges with their ground state (34 atoms, 3×3×3 k-mesh, further k-points of its own for the field's response): 11 s on 16 vCPUs (AMD EPYC).", "phono3py and FourPhonon, phonon Boltzmann transport with three-phonon scattering and randomly sampled four-phonon processes, after a fit of force constants to given forces (34 atoms, 250 three-phonon q-points): 23 min on 16 vCPUs (AMD EPYC).", "Together these used 9.2 vCPU-hours."]}}